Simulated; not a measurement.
{"formula": "LaMnSi2", "space_group": "Pnma", "property": "electric field gradients and quadrupole couplings", "method": {"name": "r²SCAN", "program": "dft", "known_error": "In our tests on 74 crystals, none a known magnet or with a U, 83 quadrupole couplings lay typically 10% from the measured ones, but small ones can be far off, and in four salts with nearly degenerate d orbitals Fe's Mössbauer splittings were mostly 1.6 to 3 times too large."}, "notes": ["The gradients are for atoms at rest. Vzz is the tensor's principal value of largest size. A coupling is the size of eQVzz/h, for the isotope's tabulated quadrupole moment Q (Stone, IAEA, INDC(NDS)-0833, 2021). A site's number counts its element's sites in the structure's order.", "The gradients are those of the magnetic state, whose order, uneven filling of the orbitals or slight distortion can give a site a gradient or an asymmetry that the structure's symmetry forbids. Where it makes a site's atoms differ, the largest is given. An NQR line leaves out the hyperfine field of that order, which would split it.", "The remaining notes are on the crystal's structure and ground state.", "r²SCAN can give a metal moments that are too large, or that the real one lacks, and can choose the wrong order."], "caution": "Some of these results are doubtful; see the notes after them.", "values": {"sites": {"La": {"Vzz_1e21_V_per_m2": -4.02, "asymmetry": 0.55, "isotope": "139La", "quadrupole_coupling_size_MHz": 20.0, "highest_NQR_line_MHz": 4.15}, "Mn": {"Vzz_1e21_V_per_m2": -2.67, "asymmetry": 0.5, "Vzz_axis": "towards a neighbouring Si", "isotope": "55Mn", "quadrupole_coupling_size_MHz": 21.3, "highest_NQR_line_MHz": 6.11}, "Si1": {"Vzz_1e21_V_per_m2": 3.12, "asymmetry": 0.8}, "Si2": {"Vzz_1e21_V_per_m2": 1.76, "asymmetry": 0.88}}}, "structure": {"cell": {"a": 7.554, "b": 3.971, "c": 10.485}, "sites": [["La", "4c", 0.1365, 0.25, 0.1286], ["Mn", "4c", 0.4966, 0.25, 0.896], ["Si", "4c", 0.1759, 0.25, 0.8167], ["Si", "4c", 0.2119, 0.25, 0.4299]], "relaxed_in": "r²SCAN", "starting_structure": "a calculated one from the Alexandria database"}, "ground_state": {"method": "r²SCAN", "program": "dft", "energy_above_hull_meV_per_atom": 28, "magnetic_order": "antiferromagnetic"}, "notes_on_the_results": {"notes": ["By Löwdin's projections, Mn's d orbitals hold 5.68 electrons, and dxy + dx²−y² − (dxz + dyz)/2 − dz² is −0.08, with z along the axis of Vzz. These counts move charge from anions to cations, so they compare only between sites with like neighbours, and to about 0.03 electron. A positive imbalance makes Vzz more positive, but uneven p orbitals, which aren't counted, often outweigh it.", "At La, Si1 and Si2, a coarser mesh of k-points may change the gradient by up to a quarter, or by 0.04 × 10²¹ V/m² where it is small.", "Where the asymmetry is near 1, Vzz's sign and axis say little.", "The remaining notes are on the crystal's structure and ground state.", "Another structure of this formula, a measured one (COD 1518117) in space group Cmcm, lies 26 meV per atom below the crystal."]}, "run_times": {"this_property": ["r²SCAN single point with electric field gradients, 2 runs (16 atoms, spin-polarised): 76 s (300 k-points) and 2.2 min (630 k-points) on 16 vCPUs (Intel Xeon).", "r²SCAN single point (16 atoms, 300 k-points, spin-polarised): 1.8 min on 16 vCPUs (Intel Xeon).", "Together these used 84 vCPU-minutes."]}}